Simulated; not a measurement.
{"formula": "SrTmCuSe3", "space_group": "Cmcm", "property": "Bader charges", "method": {"name": "r²SCAN, with Bader's analysis of the density", "program": "our DFT code", "known_error": "In our tests on ten compounds of lanthanides with 4f in the core, our DFT code's charge on the lanthanide was 0.03 to 0.08 e higher than VASP's, and no other element's differed by more."}, "notes": ["A Bader charge is not an oxidation state: in a salt it's usually smaller, and in an alloy it also counts how the atoms share the space.", "Our own script averages the atoms' charges, and gives any maximum of the density on a bond between two like atoms of a non-metal or metalloid to those atoms.", "The remaining notes are on the crystal's structure and ground state.", "Tm is calculated as trivalent, with its 4f electrons held in the core, so their moment and levels are left out. Its PAW file is pslibrary's, regenerated with an added f projector that was set by agreement with VASP.", "Tm's empty 4f level may really lie below the conduction band, and narrow the gap.", "r²SCAN puts Cu's and Ag's filled d levels too high, so such a compound's gap is typically 0.6 to 1.1 eV too narrow, and can close."], "values": {"mean_charges_e": {"Sr": 1.54, "Tm": 1.89, "Cu": 0.29, "Se": -1.24}, "mean_basin_volumes_Å3": {"Sr": 19.4, "Tm": 14.8, "Cu": 14.2, "Se": 31.8}}, "structure": {"cell": {"a": 4.055, "b": 13.528, "c": 10.473}, "sites": [["Sr", "4c", 0, 0.2486, 0.25], ["Tm", "4a", 0, 0, 0], ["Cu", "4c", 0, 0.5282, 0.25], ["Se", "4c", 0, 0.9228, 0.25], ["Se", "8f", 0, 0.363, 0.5644]], "relaxed_in": "r²SCAN", "starting_structure": "a calculated one from the Alexandria database"}, "ground_state": {"method": "r²SCAN", "program": "our DFT code", "energy_above_hull_meV_per_atom": 0, "magnetic_order_without_4f_moments": "none"}, "run_times": {"this_property": ["Our DFT code, r²SCAN single point with Bader charges (12 atoms, 144 k-points): 50 s on 4 vCPUs (Intel Xeon)."]}}